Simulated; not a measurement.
{"formula": "CsInNpBr6", "space_group": "P312", "property": "magnetic ground state among collinear orders", "method": {"name": "r²SCAN+U (U = 1 eV on Np)", "program": "dft", "known_error": "Our tests don't give its error for the magnetic order of a compound of Np or Pu, and it can choose the wrong order, or give one to a crystal that really has none."}, "notes": ["The moments are spins alone, and a site's is that within a sphere whose radius is about 0.4 of its atom's shortest bond.", "The values with spin–orbit coupling rest on a further run, with no atom moved and the spins started along c. All the others leave it out. A small change in an actinide's spin doesn't show that the coupling matters little.", "The moments on neptunium are the spins alone, without the orbital moment, which opposes the spin and is usually as large or larger. The real moments on neptunium, and their order, may be quite different, or they may vanish."], "caution": "Some of these results are doubtful; see the notes after them.", "values": {"magnetic_order": "ferromagnetic", "kind_of_order_is_decided_in_this_method": false, "net_moment_μB_per_formula_unit": 3.0, "magnetisation_T": 0.085, "site_moments_μB": {"Np": 3.02, "Br": -0.03}, "with_spin_orbit": {"sizes_of_spin_moments_μB": {"Np": 2.86}, "net_spin_moment_μB_per_formula_unit": 2.88}, "without_it_on_the_same_k_points": {"sizes_of_spin_moments_μB": {"Np": 3.02}, "net_spin_moment_μB_per_formula_unit": 3.0}, "list_of_orders": [{"order": "spins opposed in all of the Np–Np pairs at 7.27 Å and 2/3 at 8.08 Å", "energy_meV_per_magnetic_atom": -0.3}, {"order": "spins opposed in none of the Np–Np pairs at 7.27 Å and 2/3 at 8.08 Å", "energy_meV_per_magnetic_atom": -0.2}, {"order": "spins opposed in all of the Np–Np pairs at 7.27 Å and none at 8.08 Å", "energy_meV_per_magnetic_atom": 0.0}, {"order": "parallel spins", "energy_meV_per_magnetic_atom": 0}]}, "structure": {"cell": {"a": 8.084, "c": 7.266}, "sites": [["Cs", "1a", 0, 0, 0], ["In", "1d", "1/3", "2/3", 0.5], ["Np", "1f", "2/3", "1/3", 0.5], ["Br", "6l", 0.3944, 0.0429, 0.7194]], "relaxed_in": "r²SCAN+U (U = 1 eV on Np)", "starting_structure": "a calculated one from the Alexandria database"}, "ground_state": {"method": "r²SCAN+U", "program": "dft", "energy_above_hull_meV_per_atom": 123}, "notes_on_the_results": {"notes": ["By their coarse meshes of k-points, the list's energies can be several meV off.", "The magnetic order is undecided, since the lowest states are too close to rank with confidence. One of them has opposed spins and no net moment, and the values are for another. The spins lie 7.3 Å or more apart and hardly couple, so they would be paramagnetic at all but the lowest temperatures.", "No state is clearly lower than this one, of those found from four collinear starts. The list's distances and energies, per Np, are from rougher runs with fewer k-points, on the structure relaxed from parallel spins. With the full k-points, and relaxed only where that promised a gain, the best other state lies 0.3 meV per Np lower. That is so slight that parallel spins are shown by convention. The gap depends on the order: in r²SCAN+U and on the same k-points, another state, with opposed spins and no net moment, has a gap that is 0.08 eV wider.", "The electrons with a U may settle in several states, and this is the lowest that a search found in this cell."]}}